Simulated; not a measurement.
{"formula": "WTe2", "space_group": "Pmn2_1", "property": "the optical frequencies, with the atoms that move in each", "method": {"name": "lattice dynamics at Γ, starting from the crystal as relaxed in BLYP", "program": "our DFT code", "run_in": "BLYP", "as_run": ["Our DFT code calculated the vibrations at Γ by perturbation theory in BLYP, for the relaxed crystal."], "in_general": "The harmonic frequencies at the zone centre of the primitive cell are calculated in the ground state's own method and magnetic order, for a metal or an insulator. They leave out the longitudinal shift, anharmonicity and the rest of the zone, so they can't show that a crystal is stable. Against 15 or more crystals' measurements, r²SCAN's and HSE06's highest frequency was typically 2 or 3% off, more if soft. Our DFT code gives the force constants, or VASP the forces on displaced atoms, from which our own scripts take them. The scripts impose the crystal's symmetry and the acoustic sum rule, and find the modes."}, "notes": ["Our DFT code calculated the vibrations at Γ by perturbation theory in BLYP, for the relaxed crystal."], "caution": "Some of these results are doubtful; see the notes after them.", "values": {"lowest_optical_vibration_at_Γ_in_cm⁻¹": 0, "highest_vibration_at_Γ_without_the_longitudinal_shift_in_cm⁻¹": 220}, "structure": {"cell": {"a": 3.625, "b": 6.436, "c": 28.847}, "sites": [["W", "2a", 0, 0.062, 0], ["W", "2a", 0, 0.5839, 0.4925], ["Te", "2a", 0, 0.1847, 0.4448], ["Te", "2a", 0, 0.3217, 0.9235], ["Te", "2a", 0, 0.6628, 0.0477], ["Te", "2a", 0, 0.8436, 0.569]], "relaxed_in": "BLYP", "starting_structure": "a calculated one from the Materials Project"}, "notes_on_the_results": {"notes": ["Optical vibrations at Γ in cm⁻¹, each with the element that has the largest share of its kinetic energy: 0 (×2, 58% Te), 0 (58% Te), 76 (×2, 57% Te), 79 (85% Te), 79 (85% Te), 99 (×2, 99% Te), 102 (×2, 90% Te), 106 (81% Te), 106 (81% Te), 114 (93% Te), 114 (93% Te), 123 (77% Te), 123 (77% Te), 123 (91% Te), 123 (91% Te), 138 (×2, 52% Te), 143 (×2, 57% W), 144 (81% Te), 144 (81% Te), 151 (65% Te), 151 (65% Te), 191 (64% W), 191 (64% W), 194 (74% W), 194 (74% W), 220 (51% W), 220 (51% W).", "The lowest frequency is too near zero to tell whether the crystal would distort, since for such a vibration a real one under 20 cm⁻¹ can't be told from an imaginary one.", "Each element's frequency in cm⁻¹, if one of its atoms moved in every primitive cell, all in step, with the other atoms held, as a root mean square over sites and directions: W 142 and Te 119. That leaves out the forces between an atom and its own copies, the nearest 3.6 Å away, so an atom that moved alone could be far faster. The root mean square of all the frequencies at Γ, with the three acoustic ones as zero, is 127 cm⁻¹."], "on_the_method": {"caveats": ["The lowest frequency is too near zero to tell whether the crystal would distort, since for such a vibration a real one under 20 cm⁻¹ can't be told from an imaginary one.", "Its layers, chains or molecules are all but unbound in this functional, so its volume probably depends on where the relaxation stopped."]}}, "run_times": {"this_calculation": ["Our DFT code, BLYP DFPT Γ-point phonons with their ground state (12 atoms, 132 k-points, cell with vacuum): 16 min on 16 vCPUs (Intel Xeon)."]}}